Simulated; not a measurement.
{"formula": "CoNi2Cu2", "space_group": "P-3m1", "property": "relaxed structure and formation energy", "method": {"name": "r²SCAN", "program": "dft", "known_error": "On magnetic metals in our tests, it missed measured formation enthalpies by 0.08 eV per atom and volumes by 2% on average. Its competing phases and elements may have used any of our builds. Put on one zero, their energies agreed within 0.13 meV per atom in nine of ten, but about one magnetic run in fifty ended in another state."}, "notes": ["A learned potential took the relaxation's first steps, and DFT finished it. No distortion of lower symmetry was looked for, except any that an order of spins or orbitals brings, so the crystal may be unstable against one.", "The hull is built from a list of measured and predicted phases of these elements, in the same method. Most of those were relaxed by a learned potential and then loosely by DFT, which in a few left the potential's cell as it was.", "In our tests the cohesive energies of 22 transition metals missed by 0.4 eV per atom on average, and a compound carries its elements' errors in proportion.", "The states at the Fermi level are averaged over about 0.1 eV.", "The formation energy is relative to ferromagnetic fcc Co (lower in r²SCAN than its usual form), ferromagnetic fcc Ni and fcc Cu.", "Our list of phases has no other structure of this formula, so none was compared.", "r²SCAN puts the magnetic metals Cr, Fe and Co too low in energy beside many of their compounds, so one that has been made can seem unstable, most of all where that element is among its competing phases. In our tests, the formation energies of CoSb, Co₂P, Zr₂Co, HfCo₂, FeGe, FeSi and Cr₃Si lay about 0.1 to 0.2 eV per atom above measured ones, but those of Pt's alloys with Cr or Fe (CrPt₃, FePt, FePt₃ and Fe₃Pt) lay about as far below.", "r²SCAN can give a metal moments that are too large, or that the real one lacks, and can choose the wrong order."], "caution": "Some of these results are doubtful; see the notes after them.", "values": {"formation_energy_eV_per_atom": 0.026, "energy_above_hull_meV_per_atom": 36, "cohesive_energy_eV_per_atom": 4.34, "band_gap_eV": 0.0, "states_at_fermi_level_per_eV_per_atom": 0.75, "unenhanced_sommerfeld_coefficient_mJ_per_K2_per_mol_of_atoms": 1.76, "density_g_per_cm3": 9.24, "volume_Å3_per_atom": 10.9, "magnetic_order": "ferromagnetic", "kind_of_order_is_decided_in_this_method": false, "net_moment_μB_per_formula_unit": 3.2, "dimensions_of_bonding": 3, "is_polar": false, "nearest_neighbours_Å": {"Co–Ni": 2.46, "Cu–Cu": 2.48}, "neighbours": {"Co": "6 Ni at 2.46 Å and 6 Co at 2.48 Å [cuboctahedron]", "Ni": "3 Co at 2.46 Å, 6 Ni at 2.48 Å and 3 Cu at 2.52 Å [cuboctahedron]", "Cu": "9 Cu (6 at 2.48 and 3 at 2.54 Å) and 3 Ni at 2.52 Å [anticuboctahedron]"}, "lowest_mixture_of_other_formulas": [{"formula": "Cu", "share_of_atoms": 0.4}, {"formula": "CoNi", "space_group": "Pmma", "share_of_atoms": 0.343, "formation_energy_eV_per_atom": -0.024, "structure_is_from": "our own calculations"}, {"formula": "CoNi8", "space_group": "I4/mmm", "share_of_atoms": 0.257, "formation_energy_eV_per_atom": -0.007, "structure_is_from": "Alexandria"}], "energy_above_that_mixture_meV_per_atom": 36}, "structure": {"cell": {"a": 2.478, "c": 10.25}, "sites": [["Co", "1a", 0, 0, 0], ["Ni", "2d", "1/3", "2/3", 0.1949], ["Cu", "2d", "1/3", "2/3", 0.6024]], "relaxed_in": "r²SCAN", "before_relaxation": {"source": "a calculated one from the Alexandria database", "space_group": "P-3m1", "cell": {"a": 2.509, "c": 10.346}, "sites": [["Co", "1a", 0, 0, 0], ["Ni", "2d", "1/3", "2/3", 0.194], ["Cu", "2d", "1/3", "2/3", 0.6033]]}}, "notes_on_the_results": {"notes": ["Another state ties with parallel spins, which are shown by convention.", "The magnetic order is undecided, since the lowest states are too close to rank with confidence."]}, "run_times": {"relaxation_and_ground_state": ["The learned potential PET-OMat, first guess at the structure, which DFT may not use (5 atoms): 9 s on 4 vCPUs (Intel Xeon).", "r²SCAN single point, 11 runs: from 4 s (5 atoms, 972 k-points, light settings) to 28 s (10 atoms, 486 k-points, spin-polarised, light settings) on 4 vCPUs (AMD EPYC), summing to 2.8 min.", "r²SCAN single point, 6 runs (spin-polarised): from 16 s (10 atoms, 512 k-points, light settings) to 38 s (20 atoms, 256 k-points, light settings) on 16 vCPUs (AMD EPYC), summing to 2.5 min.", "r²SCAN relaxation, 5 runs (spin-polarised): from 11 s (5 atoms, 1,764 k-points, 4 steps) to 30 s (10 atoms, 336 k-points, 7 steps) on 16 vCPUs (AMD EPYC), summing to 86 s.", "r²SCAN single point (10 atoms, 486 k-points, spin-polarised, light settings): 34 s on 16 vCPUs (AMD EPYC).", "r²SCAN single point with band energies (5 atoms, 1,764 k-points, bands at 437 k-points, spin-polarised): 18 s on 16 vCPUs (AMD EPYC).", "Together these used 89 vCPU-minutes."]}}